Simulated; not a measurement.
{"formula": "Cs2CaGeBr6", "space_group": "Fm-3m", "property": "electric field gradients and quadrupole couplings", "method": {"name": "r²SCAN+rVV10", "program": "dft", "known_error": "In our tests on 74 crystals, 83 quadrupole couplings of various elements lay typically 10% from the measured ones, and within 25% four times in five, though small ones can be far off."}, "notes": ["The gradients are for atoms at rest. Vzz is the tensor's principal value of largest size. A coupling is the size of eQVzz/h, for the isotope's tabulated quadrupole moment Q (Stone, IAEA, INDC(NDS)-0833, 2021).", "The remaining notes are on the crystal's structure and ground state.", "The gap of a halide in r²SCAN+rVV10 is typically 25 to 35% too narrow, by our tests."], "values": {"sites": {"Cs": {"Vzz_1e21_V_per_m2": 0.0}, "Ca": {"Vzz_1e21_V_per_m2": 0.0}, "Ge": {"Vzz_1e21_V_per_m2": 0.0}, "Br": {"Vzz_1e21_V_per_m2": 17.6, "asymmetry": 0.0, "Vzz_axis": "along ⟨100⟩ (along its bonds to Ca and Ge)", "isotope": "79Br", "quadrupole_coupling_size_MHz": 131, "highest_NQR_line_MHz": 65.5}}}, "structure": {"cell": {"a": 11.189}, "sites": [["Cs", "8c", 0.25, 0.25, 0.25], ["Ca", "4a", 0, 0, 0], ["Ge", "4b", 0.5, 0.5, 0.5], ["Br", "24e", 0.2532, 0, 0]], "relaxed_in": "r²SCAN+rVV10", "starting_structure": "a calculated one from the Alexandria database"}, "ground_state": {"method": "r²SCAN+rVV10", "program": "dft", "energy_above_hull_meV_per_atom": 28, "magnetic_order": "none"}, "notes_on_the_results": {"notes": ["Among the atoms of Br, Vzz lies along 3 different directions.", "By Löwdin's projections, Br's p orbital along the axis of Vzz holds 1.68 electrons, and the two across it 1.86 each on average. These counts move charge from anions to cations, so they compare only between sites with like neighbours, and to about 0.03 electron. In our tests an imbalance of under 0.2 electron followed the gradient poorly."]}, "run_times": {"this_property": ["r²SCAN+rVV10 single point with electric field gradients (10 atoms, 5×5×5 k-mesh): 16 s on 4 vCPUs (Intel Xeon).", "r²SCAN+rVV10 single point (10 atoms, 5×5×5 k-mesh): 24 s on 4 vCPUs (Intel Xeon).", "Together these used 2.7 vCPU-minutes."]}}